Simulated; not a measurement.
{"material": "amorphous SiO₂/largely crystalline HfO₂ with an oxide layer of 75% Ce and 25% Ga", "family": "dipole layers between amorphous silica and largely crystalline hafnia", "design": {"dopant": "Ce", "codopant": "Ga", "share": 25}, "added_cations_1e14_per_cm2": {"Ce": 5.44, "Ga": 1.81}, "method": "Learned potentials made this structure. NEP89 quenched the two films, and PET-MAD relaxed them, and then, with every mass set to 25 u, melted the middle of the stack at 5000 K, held it at 3200 K for 4.5 ps, cooled it to 1400 K in 9 ps and then to 100 K, and relaxed it. r²SCAN in our DFT code at 500 eV (PAW, Γ point, dipole correction) then relaxed it for up to 12 steps, towards 0.12 eV/Å. Atoms tagged 0 stayed where the potentials put them, and those tagged 2 moved as one body. The undoped stacks' and crystalline oxides' values were calculated beforehand in our DFT code, with the same PAW files. A threshold shift is the vacuum step of a blank, which is the same stack with a layer of HfO₂, less this stack's.", "check_against_measurements": {"summary": "This method missed its check against measured shifts twice. At first, against the stack with no layer, only three of La, Al, Y, Mg and Sc had the right sign, where four were asked. The blank was brought in after that, and Ti, Ta, Sr and three lanthanides were tried, the last with Y standing in for them in the melt. Differences between layers were then 0.32 V off (root mean square), where 0.25 was allowed and predicting no change gives 0.44. Against the blank, ten of the 11 shifts were too negative, and two of the three measured as positive weren't reproduced. The most negative shift was about twice the largest reported for it, and for the four new elements with negative measured shifts, differences were no better than predicting none. So the check supports a large change's direction, and not its size. Most measured doses are unknown, and two values are inferred from abstracts. The other elements, and the gap, thickness and energy, are unchecked.", "properties": {"threshold shift": {"bar": "missed, with differences between layers 0.32 V off, where 0.25 was allowed and predicting no change gives 0.44, and two of three measured positive shifts not reproduced", "least_change_taken_as_resolved": "0.75 V"}}}, "limits": "There is no silicon channel, gate metal or fixed charge, and the layer was put at the interface by hand. The potentials have no explicit long-range electrostatics. PET-MAD's energies favour large dipoles more than r²SCAN's do, so it probably exaggerates differences between layers. The slab's free faces can set its gap. The melt's height is fixed by an assumed volume for each oxide, which the added thickness mostly repeats.", "zero_of_the_shifts": "The blank only adds HfO₂ to HfO₂, which should shift nothing, yet its vacuum step lies 0.26 ± 0.05 V from that of the stack with no layer, for an unknown cause. So the zero of these shifts is unsure by about that much, and those from the blank were mostly more negative than the measured ones.", "cells": 123, "threshold_shift_V": {"mean": -0.463, "standard_error": 0.065}, "added_thickness_angstrom": {"mean": 2.789, "standard_error": 0.024}, "slab_gap_r2SCAN_plus_HSE06_opening_eV": {"mean": 2.706, "standard_error": 0.052}, "energy_per_cation_from_crystalline_oxide_eV": {"mean": 0.551, "standard_error": 0.031}, "single_cells_shifts_V": [-0.71, -0.42, -1.04, -0.59, -0.22, 0.79, -0.57, -1.68, -0.56, 0.74, -0.51, -1.79, -1.1, -0.41, 0.23, -0.28, -0.67, -1.02, 0.17, -0.11, -0.55, -0.08, -0.87, -1.38, -0.22, 0.6, -1.87, -0.21, -1.68, -0.33, 0.04, -0.84, -0.22, -1.86, 0.32, -0.49, -0.15, -0.93, 0.54, -0.26, -0.07, 1.29, -0.97, -1.07, -1.04, 0.69, 1.0, -0.31, 0.33, -1.11, -0.05, -1.16, -0.18, -0.33, -0.35, -1.13, -1.02, -0.39, -0.21, -1.17, -0.71, -0.71, -1.64, -0.39, -0.02, -0.34, -0.72, -0.77, -0.45, -0.15, -0.63, -1.23, 0.29, -0.77, -1.36, -1.51, -0.93, -0.82, -3.05, -0.64, 0.15, -0.37, -0.23, -1.13, 0.6, -0.28, -0.54, -0.12, -0.44, -0.7, 1.08, -0.56, 0.53, 0.04, -1.03, -0.62, -0.63, -0.21, 0.83, -0.68, -1.54, 0.7, -1.3, -0.03, -0.35, -1.03, -0.92, -1.26, -0.54, 0.19, -1.02, -1.65, -0.69, 0.25, -0.34, 1.31, 0.41, -0.02, -0.95, -0.12, -0.73, 0.84, 0.2], "report": "Means over 123 cells, each ± its standard error. Learned potentials melted, quenched and relaxed them, and r²SCAN relaxed their middles further.\nLeft out: 5 because the gap was under 0.2 eV.\nThreshold shift from the blank: −0.46 ± 0.07 V. Single cells scatter by 0.72 V, with quartiles of −0.94, −0.45 and −0.08 V.\nThat is a dipole of −0.17 ± 0.02 D for each added cation, counted positive where the hafnia's side is positive.\nFrom the stack with no layer, the shift would be −0.20 ± 0.07 V. The check against measurements didn't settle which zero is better.\nFormal ionic charges on the same atoms, with no electronic screening, would give −2.16 ± 0.36 V from the blank.\nIn 4 of the cells, HSE06 at fixed atoms moves the shift by −0.09 ± 0.02 V. That isn't included.\nNo measured shift was compared for Ce.\nNo measured shift was compared for Ga.\nCe: effective coordination number 4.9, with Ce–O bonds of 2.22 Å. Of its oxygens, 41% also bind Si and 56% Hf. Its depths have a standard deviation of 2.1 Å.\nGa: effective coordination number 4.1, with Ga–O bonds of 1.87 Å. Of its oxygens, 39% also bind Si and 50% Hf. Its depths have a standard deviation of 2.2 Å.\nAgainst the stack with no layer, Si–O–Si bridges change by −3.7 ± 0.2 a cell, and oxygens on just one Si by +7.4 ± 0.4. Against the blank, whose HfO₂ itself opens about two bridges, they change by −1.7 ± 0.2 and +3.5 ± 0.4.\nThickness added to the stack with no layer: +2.79 ± 0.02 Å. The melt was held 2.76 Å taller, by an assumed 38.0 Å³ for each added cation with its oxygen, so this thickness mostly repeats an input.\nGap of the whole slab: 2.71 ± 0.05 eV, against 5.09 in the blank. It is r²SCAN's mean of 1.16 eV, plus the 1.55 eV that HSE06 adds in 4 of the cells.\nIn r²SCAN the highest filled state lies 94% on O, with 46% in the two unmelted outer layers. In r²SCAN the lowest empty state lies 96% on Ce, with 0% in the two unmelted outer layers. A state's shares are as our DFT code divides it among the atoms, and another division would give other shares.\nEnergy to take in a cation from CeO₂ (space group 225, relaxed in r²SCAN in VASP) and Ga₂O₃ (space group 12, relaxed in r²SCAN in VASP): +0.55 ± 0.03 eV. It includes what the fast quench leaves in the glass.\nr²SCAN's root mean square force on the melted atoms was 0.28 eV/Å before it relaxed them. The largest force left in a cell has a median of 0.10 eV/Å, and is at most 1.27.", "run_times": ["melt and quench of 2 cells with the learned potential PET-MAD, 64 runs (167 atoms): 2,063 to 5,001 s each on 4 vCPUs (AMD EPYC, Intel Xeon).", "r²SCAN relaxation in our DFT code, 128 runs (167 atoms): 434 to 13,799 s each on 16 vCPUs (AMD EPYC, Intel Xeon).", "HSE06 single point in our DFT code, 4 runs (167 atoms): 563 to 1,136 s each on 16 vCPUs (AMD EPYC, Intel Xeon)."]}